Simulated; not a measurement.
{"material": "amorphous SiO₂/largely crystalline HfO₂ with an oxide layer of 50% Gd and 50% P", "family": "dipole layers between amorphous silica and largely crystalline hafnia", "design": {"dopant": "P", "codopant": "Gd", "share": 50}, "added_cations_1e14_per_cm2": {"Gd": 3.63, "P": 3.63}, "method": "Learned potentials made this structure. NEP89 quenched the two films, and PET-MAD relaxed them, and then, with every mass set to 25 u, melted the middle of the stack at 5000 K, held it at 3200 K for 4.5 ps, cooled it to 1400 K in 9 ps and then to 100 K, and relaxed it. r²SCAN in VASP at 420 eV (PAW, Γ point, dipole correction) then relaxed it for up to 12 steps, towards 0.12 eV/Å. Atoms tagged 0 stayed where the potentials put them, and those tagged 2 moved as one body. A threshold shift is the vacuum step of a blank, which is the same stack with a layer of HfO₂, less this stack's. The learned potential is poor for open 4f shells, so it melted Y in place of Gd, and only the DFT relaxation tells the two apart. There Gd is trivalent, with its 4f electrons held in the core, so their levels are left out of the gap. In trials with P alone, no chain of bonds joined the silica to the hafnia in 3 of 16 cells. The shift of such a cell is that of two separate faces with the oxide between them, and not of a bonded gate stack. Our DFT code has no PAW file of Eu, Gd or Yb with 4f in the core, so VASP calculated these cells. The undoped ones are our DFT code's.", "check_against_measurements": "This method missed its check: for six elements, differences between mean shifts were 0.32 V off, where 0.25 was allowed and predicting no change gives 0.44. That supports a large change's direction, and not its size. The other quantities are unchecked. Measured with Gd alone, in other stacks: about −0.35 V from a cap of unknown dose, though +0.11 V without the gate's silicon overlayer (Caraveo-Frescas et al., Applied Physics Letters, 2012). No measured shift was compared for P.", "limits": "There is no silicon channel, gate metal or fixed charge, and the layer was put at the interface by hand. The potentials have no explicit long-range electrostatics. PET-MAD's energies favour large dipoles more than r²SCAN's do, so it probably exaggerates differences between layers. The slab's free faces can set its gap. The melt's height is fixed by an assumed volume for each oxide, which the added thickness mostly repeats.", "note": "This is one small glass. Its step scatters from glass to glass by 0.6 to 1.2 V, depending on the layer, so only the mean of many is a prediction. A state's shares are of its weight inside VASP's PAW spheres, and another division would give other shares.", "zero_of_the_shifts": "The blank only adds HfO₂ to HfO₂, which should shift nothing, yet its vacuum step lies 0.26 ± 0.05 V from that of the stack with no layer, for an unknown cause. So the zero of these shifts is unsure by about that much, and those from the blank were mostly more negative than the measured ones.", "threshold_shift_of_all_cells_V": {"mean": -0.364, "standard_error": 0.089, "cells": 127, "mean_from_the_stack_with_no_layer": -0.092}, "r2SCAN": {"vacuum_step_hafnia_less_silica_eV": -1.282, "slab_gap_eV": 3.917, "highest_filled_state_shares": {"Si": 0.0, "O": 0.87, "Hf": 0.09, "Gd": 0.04, "P": 0.0}, "lowest_empty_state_shares": {"Si": 0.0, "O": 0.16, "Hf": 0.83, "Gd": 0.01, "P": 0.0}, "threshold_shift_V": 0.321, "largest_force_left_eV_per_angstrom": 0.119, "dopants": {"Gd": {"effective_coordination_number": 5.25, "oxygen_bond_angstrom": 2.281, "share_of_its_oxygens_on_Si": 0.11, "share_of_its_oxygens_on_Hf": 0.58}, "P": {"effective_coordination_number": 3.95, "oxygen_bond_angstrom": 1.534, "share_of_its_oxygens_on_Si": 0.12, "share_of_its_oxygens_on_Hf": 0.44}}, "Si_O_Si_bridges": 46, "oxygens_on_one_Si": 4, "O_O_bonds": 0}, "structure_from_the_learned_potentials": {"cell_angstrom": [10.5, 10.5, 30.0], "elements": "Si O Si O O Si Si O Si O O O O Si O Si O O O O Si O Si O O Si Si Si O O O O Si O O Si O O O Si O O O Si O Si O O O O O O O Si Si O O O O O O O Si Si Si O Si O O Si O O Hf Hf Hf Hf Hf O O O Hf Hf O Hf Hf O O O O O O Hf O O O O O O Hf Hf O Hf O O O O O O Hf O O O Hf O Hf O Hf Hf O O O O O Hf O Hf O O O O O Hf Hf O Hf Hf O O O O O O O O O O O O O Gd O P Gd O O O Gd O O P O P O P Gd O O O", "tags": "111100101001000000000101111000010101001010100010101100110001111111110011222122222111221121121212111112121112121222121121221212121221122121112122111111111111111111111111", "positions_angstrom": [[6.836, 4.74, 9.123], [4.797, 3.55, 12.063], [1.89, 2.127, 10.785], [0.131, 2.188, 13.971], [0.617, 8.298, 5.819], [5.634, 7.336, 8.5], [5.054, 5.003, 12.762], [6.863, 6.361, 8.949], [8.954, 10.197, 11.155], [8.092, 10.269, 7.895], [0.619, 5.64, 5.955], [4.773, 7.826, 9.779], [3.835, 1.949, 5.329], [0.667, 4.243, 6.785], [4.625, 6.351, 7.674], [8.202, 0.136, 6.301], [4.425, 3.103, 7.57], [7.179, 9.641, 5.489], [0.771, 4.534, 8.383], [8.822, 2.155, 8.53], [4.677, 1.736, 8.409], [5.315, 4.318, 9.628], [8.435, 2.931, 7.163], [1.533, 9.467, 10.463], [6.665, 5.08, 12.818], [3.692, 7.238, 10.837], [4.296, 3.424, 10.548], [1.352, 7.004, 6.415], [7.817, 1.752, 6.178], [5.42, 7.312, 5.328], [9.778, 3.491, 6.463], [1.622, 1.411, 9.335], [3.579, 0.453, 5.972], [10.378, 6.441, 10.163], [2.006, 3.444, 6.352], [2.334, 9.831, 11.839], [9.753, 10.49, 5.821], [1.272, 7.04, 8.049], [3.339, 8.528, 11.829], [5.799, 8.831, 5.894], [2.524, 8.368, 15.087], [2.869, 7.014, 5.866], [2.652, 3.575, 10.648], [7.788, 0.97, 8.944], [6.238, 1.427, 8.733], [0.658, 9.84, 6.317], [7.774, 4.405, 10.398], [2.009, 0.063, 5.762], [9.921, 0.183, 9.96], [0.725, 9.852, 7.926], [7.609, 0.29, 10.446], [9.26, 0.66, 12.441], [3.978, 0.544, 7.55], [3.627, 3.347, 6.175], [9.953, 7.139, 11.594], [2.615, 0.943, 11.696], [5.976, 8.555, 7.487], [4.214, 4.76, 5.576], [7.401, 4.099, 7.686], [0.697, 7.329, 12.565], [9.147, 8.609, 11.437], [4.233, 1.921, 9.937], [8.023, 4.724, 11.987], [1.128, 5.99, 9.246], [9.838, 2.19, 12.544], [4.41, 6.198, 11.85], [0.876, 10.474, 9.367], [8.897, 6.06, 12.2], [4.566, 9.791, 5.411], [4.319, 6.324, 6.071], [0.437, 2.489, 11.402], [2.49, 6.354, 10.142], [6.922, 4.352, 23.141], [9.51, 2.599, 24.239], [4.26, 9.601, 24.232], [4.08, 3.947, 15.847], [9.512, 9.599, 24.237], [8.363, 0.852, 24.665], [5.513, 6.1, 22.656], [2.792, 6.101, 22.852], [1.676, 4.352, 23.143], [1.163, 6.929, 17.26], [0.984, 2.726, 18.857], [0.215, 2.329, 20.61], [9.509, 6.098, 24.239], [5.554, 4.355, 24.616], [5.214, 5.08, 17.013], [1.425, 4.323, 21.003], [0.303, 7.854, 24.605], [6.641, 7.793, 21.063], [3.955, 3.106, 20.199], [1.676, 7.852, 23.136], [9.708, 7.544, 17.62], [8.362, 4.352, 24.667], [7.891, 9.459, 19.524], [0.303, 4.347, 24.613], [2.748, 0.344, 15.469], [9.283, 1.033, 20.632], [7.989, 7.572, 18.735], [9.7, 9.622, 20.649], [0.377, 9.6, 19.145], [6.925, 7.847, 23.137], [7.48, 8.29, 16.828], [2.789, 2.604, 22.855], [2.742, 0.366, 18.194], [5.362, 0.728, 19.08], [2.722, 5.852, 16.426], [0.265, 2.594, 22.657], [5.744, 2.413, 20.297], [8.044, 6.098, 22.845], [9.316, 7.472, 20.37], [5.51, 2.61, 22.656], [6.926, 0.852, 23.137], [2.789, 9.603, 22.844], [6.014, 9.709, 20.306], [5.552, 0.853, 24.604], [4.367, 6.748, 17.411], [2.312, 9.563, 19.534], [8.363, 7.845, 24.665], [6.75, 4.361, 20.947], [8.038, 2.604, 22.851], [3.113, 7.856, 24.662], [6.683, 0.858, 21.151], [4.26, 2.603, 24.242], [1.503, 7.744, 20.97], [1.674, 0.852, 23.138], [1.06, 5.624, 18.77], [3.112, 0.85, 24.663], [5.758, 7.567, 18.792], [0.262, 9.603, 22.652], [5.553, 7.852, 24.608], [4.873, 6.898, 20.615], [2.594, 4.062, 19.166], [3.112, 4.355, 24.673], [4.261, 6.102, 24.241], [0.335, 6.18, 20.571], [5.512, 9.598, 22.649], [2.626, 8.063, 18.077], [7.758, 5.549, 18.951], [3.136, 3.073, 17.483], [0.268, 6.097, 22.658], [1.531, 0.78, 20.991], [0.303, 0.847, 24.611], [8.036, 9.599, 22.855], [7.32, 8.38, 14.442], [3.83, 5.783, 19.348], [0.363, 6.82, 15.415], [0.482, 9.841, 15.551], [5.17, 2.415, 15.743], [2.019, 6.448, 14.031], [1.642, 9.883, 13.333], [7.845, 4.294, 19.795], [4.604, 0.79, 16.905], [5.247, 7.681, 15.835], [9.268, 4.176, 20.376], [6.003, 10.048, 15.851], [1.435, 1.726, 16.967], [0.806, 4.61, 13.809], [8.712, 3.352, 12.543], [0.83, 3.411, 14.716], [2.288, 2.967, 14.991], [1.884, 9.725, 14.89], [0.157, 3.423, 16.08], [6.45, 8.616, 15.669], [9.343, 8.266, 15.477], [4.109, 8.733, 20.461], [4.191, 5.118, 14.113], [7.316, 3.049, 19.067]]}, "structure_after_r2SCAN": {"cell_angstrom": [10.5, 10.5, 30.0], "elements": "Si O Si O O Si Si O Si O O O O Si O Si O O O O Si O Si O O Si Si Si O O O O Si O O Si O O O Si O O O Si O Si O O O O O O O Si Si O O O O O O O Si Si Si O Si O O Si O O Hf Hf Hf Hf Hf O O O Hf Hf O Hf Hf O O O O O O Hf O O O O O O Hf Hf O Hf O O O O O O Hf O O O Hf O Hf O Hf Hf O O O O O Hf O Hf O O O O O Hf Hf O Hf Hf O O O O O O O O O O O O O Gd O P Gd O O O Gd O O P O P O P Gd O O O", "tags": "111100101001000000000101111000010101001010100010101100110001111111110011222122222111221121121212111112121112121222121121221212121221122121112122111111111111111111111111", "positions_angstrom": [[6.838, 4.738, 9.125], [4.854, 3.495, 12.056], [1.92, 2.087, 10.836], [0.047, 2.16, 14.09], [0.617, 8.298, 5.819], [5.634, 7.336, 8.5], [5.093, 4.946, 12.761], [6.863, 6.361, 8.949], [8.95, 10.183, 11.164], [8.092, 10.269, 7.895], [0.619, 5.64, 5.955], [4.784, 7.796, 9.795], [3.835, 1.949, 5.329], [0.667, 4.243, 6.785], [4.625, 6.351, 7.674], [8.202, 0.136, 6.301], [4.425, 3.103, 7.57], [7.179, 9.641, 5.489], [0.771, 4.534, 8.383], [8.822, 2.155, 8.53], [4.677, 1.736, 8.409], [5.315, 4.315, 9.629], [8.435, 2.931, 7.163], [1.551, 9.442, 10.457], [6.695, 5.06, 12.812], [3.702, 7.19, 10.84], [4.314, 3.401, 10.556], [1.352, 7.004, 6.415], [7.817, 1.752, 6.178], [5.42, 7.312, 5.328], [9.778, 3.491, 6.463], [1.619, 1.401, 9.376], [3.579, 0.453, 5.972], [10.383, 6.442, 10.154], [2.006, 3.444, 6.352], [2.357, 9.784, 11.836], [9.753, 10.49, 5.821], [1.272, 7.04, 8.049], [3.345, 8.472, 11.829], [5.799, 8.831, 5.894], [2.674, 8.286, 14.972], [2.869, 7.014, 5.866], [2.673, 3.545, 10.702], [7.788, 0.97, 8.944], [6.238, 1.427, 8.733], [0.658, 9.84, 6.317], [7.779, 4.39, 10.395], [2.009, 0.063, 5.762], [9.927, 0.169, 9.979], [0.725, 9.852, 7.926], [7.615, 0.281, 10.442], [9.252, 0.632, 12.463], [3.978, 0.544, 7.55], [3.627, 3.347, 6.175], [9.956, 7.13, 11.587], [2.675, 0.887, 11.698], [5.976, 8.555, 7.487], [4.214, 4.76, 5.576], [7.401, 4.099, 7.686], [0.707, 7.303, 12.555], [9.144, 8.59, 11.428], [4.233, 1.906, 9.935], [8.049, 4.697, 11.98], [1.129, 5.984, 9.241], [9.839, 2.153, 12.612], [4.387, 6.13, 11.867], [0.878, 10.459, 9.377], [8.914, 6.036, 12.186], [4.566, 9.791, 5.411], [4.319, 6.324, 6.071], [0.493, 2.424, 11.518], [2.501, 6.318, 10.134], [7.075, 4.006, 23.119], [9.662, 2.253, 24.217], [4.412, 9.256, 24.21], [4.124, 3.755, 15.783], [9.664, 9.253, 24.215], [8.515, 0.507, 24.643], [5.666, 5.754, 22.634], [2.944, 5.755, 22.83], [1.828, 4.006, 23.121], [1.264, 6.619, 17.282], [1.147, 2.406, 18.863], [0.382, 1.99, 20.604], [9.661, 5.752, 24.217], [5.706, 4.009, 24.594], [5.289, 4.833, 16.959], [1.588, 3.981, 20.996], [0.456, 7.508, 24.583], [6.76, 7.466, 21.061], [4.139, 2.831, 20.142], [1.828, 7.506, 23.114], [9.807, 7.23, 17.632], [8.514, 4.006, 24.645], [8.029, 9.107, 19.554], [0.455, 4.002, 24.591], [2.901, 0.234, 15.407], [9.472, 0.684, 20.637], [8.112, 7.221, 18.764], [9.81, 9.264, 20.664], [0.512, 9.24, 19.187], [7.077, 7.501, 23.115], [7.576, 8.06, 16.926], [2.941, 2.258, 22.833], [2.803, 0.083, 18.153], [5.461, 0.425, 19.126], [2.815, 5.621, 16.416], [0.417, 2.248, 22.635], [5.893, 2.086, 20.321], [8.196, 5.752, 22.823], [9.467, 7.12, 20.367], [5.662, 2.264, 22.634], [7.078, 0.506, 23.115], [2.941, 9.257, 22.822], [6.149, 9.396, 20.292], [5.704, 0.507, 24.582], [4.453, 6.471, 17.439], [2.445, 9.298, 19.515], [8.515, 7.499, 24.643], [6.931, 4.004, 20.952], [8.191, 2.258, 22.829], [3.265, 7.51, 24.64], [6.843, 0.52, 21.142], [4.412, 2.258, 24.22], [1.666, 7.378, 20.978], [1.826, 0.506, 23.116], [1.197, 5.292, 18.779], [3.265, 0.504, 24.641], [5.898, 7.189, 18.812], [0.414, 9.257, 22.63], [5.706, 7.506, 24.586], [4.99, 6.59, 20.602], [2.729, 3.751, 19.144], [3.264, 4.009, 24.65], [4.413, 5.756, 24.219], [0.488, 5.841, 20.574], [5.664, 9.252, 22.627], [2.704, 7.764, 18.081], [7.936, 5.193, 18.964], [3.248, 2.803, 17.424], [0.421, 5.751, 22.636], [1.728, 0.46, 20.977], [0.455, 0.501, 24.589], [8.188, 9.253, 22.833], [7.398, 8.171, 14.544], [3.929, 5.494, 19.345], [0.532, 6.744, 15.425], [0.651, 9.76, 15.604], [5.236, 2.255, 15.602], [2.118, 6.35, 13.948], [1.668, 9.842, 13.332], [8.012, 3.933, 19.794], [4.709, 0.675, 16.91], [5.325, 7.526, 15.956], [9.429, 3.803, 20.379], [6.156, 9.861, 15.973], [1.456, 1.476, 16.894], [0.808, 4.538, 13.848], [8.733, 3.33, 12.54], [0.848, 3.359, 14.772], [2.294, 2.849, 14.941], [2.013, 9.628, 14.856], [0.273, 3.416, 16.171], [6.552, 8.422, 15.779], [9.466, 8.147, 15.552], [4.249, 8.435, 20.414], [4.24, 5.01, 14.117], [7.473, 2.692, 19.073]]}, "run_times": ["melt and quench of 2 cells with the learned potential PET-MAD, 64 runs (168 atoms): 2,026 to 5,715 s each on 4 vCPUs (AMD EPYC, Intel Xeon).", "r²SCAN relaxation in VASP, 127 runs (168 atoms): 1,042 to 12,945 s each on 16 vCPUs (AMD EPYC, Intel Xeon).", "HSE06 single point in VASP, 4 runs (168 atoms): 2,112 to 3,821 s each on 16 vCPUs (AMD EPYC)."]}